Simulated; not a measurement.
{"series": "Hyperfine couplings: oxygen vacancies in amorphous In–Ga–Zn oxides in which Zn is 1/3 of the cations", "what_changes": "how much of the rest is Ga, in place of In, and the rate of cooling where the members' names differ in it", "about": "These values are gathered from the members' own records, and the series may have further members that aren't given here. A pair of members is compared in the methods that have both. The methods disagree on it if two put it in opposite orders, each by more than any stated margin, and it's otherwise too close to tell if one is within that margin. Signs are counted likewise. A percentage is null where the mean size is within the margin. Agreement between methods doesn't show that they're right.", "quantities": [{"quantity": "the mean over a film of the standard deviation of the whole ESR pattern at charge +1, in mT", "methods_and_checks": ["Plane-wave PAW DFT in VASP 6.6.1, with the potentials In_d, Ga_d_GW, Zn, O and H, at 450 eV, in a periodic amorphous cell of about 72 metal atoms, made self-consistent at the one k-point (¼, ¼, ¼). Each run begins with a rough one in PBEsol, which in a charged cell gives a BRMIX warning, as it starts from neutral atoms. Every run is a single point at a structure that r²SCAN relaxed in our DFT code, in a cell that a learned potential had quenched. A defect's structure is a minimum from a search about one site. It needn't be the lowest there, nor its charge the stable one. The cell has one defect for about 100 O, and a uniform background cancels any charge. Its O are matched to the perfect film's by the least movement, which also names any vacant site, and a distance from the defect is from the nearest of that site and its H. r²SCAN and LAK are meta-GGAs, and HSE06 is a screened hybrid. A hyperfine coupling, as ESR or ENDOR sees it, is between the cell's one unpaired electron and a nucleus, with the atoms at rest, scalar relativity and no spin–orbit coupling. It has an isotropic (Fermi contact) part and a dipolar one, and its principal values include both. The core's polarisation is included for O, and left out for the metals. The nuclear g-factors are 5.586 for ¹H, −0.758 for ¹⁷O, 1.231 for ¹¹⁵In, 1.344 for ⁶⁹Ga and 0.350 for ⁶⁷Zn, from PySCF's table. An atom's spin is that within its own sphere, so the atoms' spins add up to less than one, and H's small sphere holds only about 37% of a neutral H atom's. The spread is the share of the atoms over which the spin lies, by the participation ratio of their spins' sizes. The pattern's standard deviation is that in field of all the ESR lines together, resolved splittings included, from the couplings of all the cell's In, Ga and H, taken as those isotopes, over all directions, at a g of 2 and in a much greater field. It isn't one line's width, and where one nucleus gives most of it, ESR may see separate lines. In, Ga and Zn count as bonded to O within 2.65, 2.35 and 2.5 Å, and to H within 2.45, 2.2 and 2.25, and H to O within 1.3. Such a form is almost never the stable one, and many sites have none. Of about 2,100, 99% lay over the mean of the two neighbouring charges in HSE06, and a neutral H atom by 1.7 to 3.2 eV. In eight small radicals in r²SCAN, each element's largest principal values were on average within 3% of those of PySCF with all electrons. In another, whose spin lies in a p orbital of O, r²SCAN's isotropic part there was 50% too large, and HSE06's 4%. At a Zn with spin in its d shell, the core's term that is left out can exceed the isotropic coupling. In six defects' cells in r²SCAN, four k-points moved the largest isotropic coupling by at most 3%, though in three the gap closed, so a larger cell, which wasn't tried, might not hold the electron so. LAK's and HSE06's values are at r²SCAN's structure, and would differ at their own. No second code has repeated a film. Against the largest principal values at ten nuclei, of interstitial Zn in ZnSe, H in CaF₂, muonium in MgO and the radicals ZnH, GaO and InO, HSE06's median miss was 5%, with eight within 30%, which passes our bars of 15% and three quarters. r²SCAN's was 5%, and LAK's 6%. But the only Ga and In among them, in GaO and InO, were 46 and 68% too small in HSE06, 30 and 44% in r²SCAN, and 10 and 12% in LAK. We found no measured coupling of a vacancy, or in a film. Sites with no such form, which can be most of them, give no value. Two sites that lead to one form count once, and a quantity is over those that have it in all its methods. The methods share their atoms, so they can agree on a difference that is only the sample's scatter."], "members": [{"member": "In:Ga:Zn = 2:0:1, cooled at 30 K/ps", "note": "Over 11 values, with a standard error of about 24.8. In 9, the form is shallow in r²SCAN, and may ionise in a larger cell. In 3, the form relaxes to another structure in HSE06.", "r²SCAN": 347.2, "LAK": 366.7, "HSE06": 379.8}, {"member": "In:Ga:Zn = 5:1:3, cooled at 10 K/ps", "note": "Over 15 values, with a standard error of about 34.3. In 13, the form is shallow in r²SCAN, and may ionise in a larger cell. In 2, the form relaxes to another structure in HSE06. In 1, the form relaxes to another structure in HSE06, and ionises. In 1, the form lies over another that a wider search found at its site.", "r²SCAN": 167.8, "LAK": 166.3, "HSE06": 182.0}, {"member": "In:Ga:Zn = 3:1:2, cooled at 10 K/ps", "note": "Over 17 values, with a standard error of about 41.1. In 9, the form is shallow in r²SCAN, and may ionise in a larger cell. In 1, the form lies over another that a wider search found at its site. In 1, the form is a separate and much higher structure. In 1, the form relaxes to another structure in HSE06.", "r²SCAN": 226.9, "LAK": 232.8, "HSE06": 246.6}, {"member": "In:Ga:Zn = 4:2:3, cooled at 10 K/ps", "note": "Over 18 values, with a standard error of about 33.7. In 10, the form is shallow in r²SCAN, and may ionise in a larger cell. In 2, the form lies over another that a wider search found at its site.", "r²SCAN": 206.1, "LAK": 207.7, "HSE06": 223.6}, {"member": "In:Ga:Zn = 1:1:1, cooled at 10 K/ps", "note": "Over 53 values, with a standard error of about 19.8. In 28, the form is shallow in r²SCAN, and may ionise in a larger cell. In 5, the form lies over another that a wider search found at its site. In 2, the form relaxes to another structure in HSE06, and ionises.", "r²SCAN": 182.2, "LAK": 182.8, "HSE06": 196.5}, {"member": "In:Ga:Zn = 1:3:2, cooled at 10 K/ps", "note": "Over 36 values, with a standard error of about 23.2. In 8, the form lies over another that a wider search found at its site. In 3, the form is shallow in r²SCAN, and may ionise in a larger cell.", "r²SCAN": 147.0, "LAK": 146.7, "HSE06": 154.9}, {"member": "In:Ga:Zn = 0:2:1, cooled at 10 K/ps", "note": "Over 33 values, with a standard error of about 5.4. In 2, the form lies over another that a wider search found at its site. In 2, the form is shallow in r²SCAN, and may ionise in a larger cell.", "r²SCAN": 80.8, "LAK": 82.5, "HSE06": 83.1}], "agreement": {"margin": 58.1, "all methods": {"on_each_member's_sign": {"agree": 7, "disagree": 0}, "on_each_pair's_order": {"agree": 14, "disagree": 0, "too_close_to_tell": 7}}, "LAK against r²SCAN": {"on_each_member's_sign": {"agree": 7, "disagree": 0}, "on_each_pair's_order": {"agree": 14, "disagree": 0, "too_close_to_tell": 7}, "mean_difference": 3.93, "mean_absolute_difference_as_percent_of_the_mean_size": 2.3, "mean_absolute_difference_in_changes_between_members_as_percent_of_their_mean_size": 7.7}, "HSE06 against r²SCAN": {"on_each_member's_sign": {"agree": 7, "disagree": 0}, "on_each_pair's_order": {"agree": 14, "disagree": 0, "too_close_to_tell": 7}, "mean_difference": 15.5, "mean_absolute_difference_as_percent_of_the_mean_size": 8.0, "mean_absolute_difference_in_changes_between_members_as_percent_of_their_mean_size": 11.8}}}, {"quantity": "the mean over a film of ¹¹⁵In's isotropic coupling at the metal with the most spin at charge +1, in MHz", "methods_and_checks": ["Plane-wave PAW DFT in VASP 6.6.1, with the potentials In_d, Ga_d_GW, Zn, O and H, at 450 eV, in a periodic amorphous cell of about 72 metal atoms, made self-consistent at the one k-point (¼, ¼, ¼). Each run begins with a rough one in PBEsol, which in a charged cell gives a BRMIX warning, as it starts from neutral atoms. Every run is a single point at a structure that r²SCAN relaxed in our DFT code, in a cell that a learned potential had quenched. A defect's structure is a minimum from a search about one site. It needn't be the lowest there, nor its charge the stable one. The cell has one defect for about 100 O, and a uniform background cancels any charge. Its O are matched to the perfect film's by the least movement, which also names any vacant site, and a distance from the defect is from the nearest of that site and its H. r²SCAN and LAK are meta-GGAs, and HSE06 is a screened hybrid. A hyperfine coupling, as ESR or ENDOR sees it, is between the cell's one unpaired electron and a nucleus, with the atoms at rest, scalar relativity and no spin–orbit coupling. It has an isotropic (Fermi contact) part and a dipolar one, and its principal values include both. The core's polarisation is included for O, and left out for the metals. The nuclear g-factors are 5.586 for ¹H, −0.758 for ¹⁷O, 1.231 for ¹¹⁵In, 1.344 for ⁶⁹Ga and 0.350 for ⁶⁷Zn, from PySCF's table. An atom's spin is that within its own sphere, so the atoms' spins add up to less than one, and H's small sphere holds only about 37% of a neutral H atom's. The spread is the share of the atoms over which the spin lies, by the participation ratio of their spins' sizes. The pattern's standard deviation is that in field of all the ESR lines together, resolved splittings included, from the couplings of all the cell's In, Ga and H, taken as those isotopes, over all directions, at a g of 2 and in a much greater field. It isn't one line's width, and where one nucleus gives most of it, ESR may see separate lines. In, Ga and Zn count as bonded to O within 2.65, 2.35 and 2.5 Å, and to H within 2.45, 2.2 and 2.25, and H to O within 1.3. Such a form is almost never the stable one, and many sites have none. Of about 2,100, 99% lay over the mean of the two neighbouring charges in HSE06, and a neutral H atom by 1.7 to 3.2 eV. In eight small radicals in r²SCAN, each element's largest principal values were on average within 3% of those of PySCF with all electrons. In another, whose spin lies in a p orbital of O, r²SCAN's isotropic part there was 50% too large, and HSE06's 4%. At a Zn with spin in its d shell, the core's term that is left out can exceed the isotropic coupling. In six defects' cells in r²SCAN, four k-points moved the largest isotropic coupling by at most 3%, though in three the gap closed, so a larger cell, which wasn't tried, might not hold the electron so. LAK's and HSE06's values are at r²SCAN's structure, and would differ at their own. No second code has repeated a film. Against the largest principal values at ten nuclei, of interstitial Zn in ZnSe, H in CaF₂, muonium in MgO and the radicals ZnH, GaO and InO, HSE06's median miss was 5%, with eight within 30%, which passes our bars of 15% and three quarters. r²SCAN's was 5%, and LAK's 6%. But the only Ga and In among them, in GaO and InO, were 46 and 68% too small in HSE06, 30 and 44% in r²SCAN, and 10 and 12% in LAK. We found no measured coupling of a vacancy, or in a film. Sites with no such form, which can be most of them, give no value. Two sites that lead to one form count once, and a quantity is over those that have it in all its methods. The methods share their atoms, so they can agree on a difference that is only the sample's scatter."], "members": [{"member": "In:Ga:Zn = 2:0:1, cooled at 30 K/ps", "note": "Over 11 values, with a standard error of about 252. In 9, the form is shallow in r²SCAN, and may ionise in a larger cell. In 3, the form relaxes to another structure in HSE06.", "r²SCAN": 3344.0, "LAK": 3544.0, "HSE06": 3660.0}, {"member": "In:Ga:Zn = 5:1:3, cooled at 10 K/ps", "note": "Over 7 values, with a standard error of about 500. In 7, the form is shallow in r²SCAN, and may ionise in a larger cell. In 1, the form relaxes to another structure in HSE06, and ionises. In 1, the form relaxes to another structure in HSE06.", "r²SCAN": 2446.0, "LAK": 2489.0, "HSE06": 2645.0}, {"member": "In:Ga:Zn = 3:1:2, cooled at 10 K/ps", "note": "Over 10 values, with a standard error of about 414. In 6, the form is shallow in r²SCAN, and may ionise in a larger cell.", "r²SCAN": 3156.0, "LAK": 3279.0, "HSE06": 3457.0}, {"member": "In:Ga:Zn = 4:2:3, cooled at 10 K/ps", "note": "Over 10 values, with a standard error of about 389. In 7, the form is shallow in r²SCAN, and may ionise in a larger cell. In 1, the form lies over another that a wider search found at its site.", "r²SCAN": 2790.0, "LAK": 2839.0, "HSE06": 3065.0}, {"member": "In:Ga:Zn = 1:1:1, cooled at 10 K/ps", "note": "Over 24 values, with a standard error of about 223. In 15, the form is shallow in r²SCAN, and may ionise in a larger cell. In 2, the form lies over another that a wider search found at its site. In 1, the form relaxes to another structure in HSE06, and ionises.", "r²SCAN": 2917.0, "LAK": 2943.0, "HSE06": 3191.0}, {"member": "In:Ga:Zn = 1:3:2, cooled at 10 K/ps", "note": "Over 10 values, with a standard error of about 276. In 2, the form lies over another that a wider search found at its site. In 2, the form is shallow in r²SCAN, and may ionise in a larger cell.", "r²SCAN": 3365.0, "LAK": 3329.0, "HSE06": 3609.0}], "agreement": {"margin": 708.0, "all methods": {"on_each_member's_sign": {"agree": 6, "disagree": 0}, "on_each_pair's_order": {"agree": 3, "disagree": 0, "too_close_to_tell": 12}}, "LAK against r²SCAN": {"on_each_member's_sign": {"agree": 6, "disagree": 0}, "on_each_pair's_order": {"agree": 3, "disagree": 0, "too_close_to_tell": 12}, "mean_difference": 67.5, "mean_absolute_difference_as_percent_of_the_mean_size": 2.6, "mean_absolute_difference_in_changes_between_members_as_percent_of_their_mean_size": null}, "HSE06 against r²SCAN": {"on_each_member's_sign": {"agree": 6, "disagree": 0}, "on_each_pair's_order": {"agree": 3, "disagree": 0, "too_close_to_tell": 12}, "mean_difference": 268.0, "mean_absolute_difference_as_percent_of_the_mean_size": 8.9, "mean_absolute_difference_in_changes_between_members_as_percent_of_their_mean_size": null}}}, {"quantity": "the mean over a film of ⁶⁷Zn's isotropic coupling at the metal with the most spin at charge +1, in MHz", "methods_and_checks": ["Plane-wave PAW DFT in VASP 6.6.1, with the potentials In_d, Ga_d_GW, Zn, O and H, at 450 eV, in a periodic amorphous cell of about 72 metal atoms, made self-consistent at the one k-point (¼, ¼, ¼). Each run begins with a rough one in PBEsol, which in a charged cell gives a BRMIX warning, as it starts from neutral atoms. Every run is a single point at a structure that r²SCAN relaxed in our DFT code, in a cell that a learned potential had quenched. A defect's structure is a minimum from a search about one site. It needn't be the lowest there, nor its charge the stable one. The cell has one defect for about 100 O, and a uniform background cancels any charge. Its O are matched to the perfect film's by the least movement, which also names any vacant site, and a distance from the defect is from the nearest of that site and its H. r²SCAN and LAK are meta-GGAs, and HSE06 is a screened hybrid. A hyperfine coupling, as ESR or ENDOR sees it, is between the cell's one unpaired electron and a nucleus, with the atoms at rest, scalar relativity and no spin–orbit coupling. It has an isotropic (Fermi contact) part and a dipolar one, and its principal values include both. The core's polarisation is included for O, and left out for the metals. The nuclear g-factors are 5.586 for ¹H, −0.758 for ¹⁷O, 1.231 for ¹¹⁵In, 1.344 for ⁶⁹Ga and 0.350 for ⁶⁷Zn, from PySCF's table. An atom's spin is that within its own sphere, so the atoms' spins add up to less than one, and H's small sphere holds only about 37% of a neutral H atom's. The spread is the share of the atoms over which the spin lies, by the participation ratio of their spins' sizes. The pattern's standard deviation is that in field of all the ESR lines together, resolved splittings included, from the couplings of all the cell's In, Ga and H, taken as those isotopes, over all directions, at a g of 2 and in a much greater field. It isn't one line's width, and where one nucleus gives most of it, ESR may see separate lines. In, Ga and Zn count as bonded to O within 2.65, 2.35 and 2.5 Å, and to H within 2.45, 2.2 and 2.25, and H to O within 1.3. Such a form is almost never the stable one, and many sites have none. Of about 2,100, 99% lay over the mean of the two neighbouring charges in HSE06, and a neutral H atom by 1.7 to 3.2 eV. In eight small radicals in r²SCAN, each element's largest principal values were on average within 3% of those of PySCF with all electrons. In another, whose spin lies in a p orbital of O, r²SCAN's isotropic part there was 50% too large, and HSE06's 4%. At a Zn with spin in its d shell, the core's term that is left out can exceed the isotropic coupling. In six defects' cells in r²SCAN, four k-points moved the largest isotropic coupling by at most 3%, though in three the gap closed, so a larger cell, which wasn't tried, might not hold the electron so. LAK's and HSE06's values are at r²SCAN's structure, and would differ at their own. No second code has repeated a film. Against the largest principal values at ten nuclei, of interstitial Zn in ZnSe, H in CaF₂, muonium in MgO and the radicals ZnH, GaO and InO, HSE06's median miss was 5%, with eight within 30%, which passes our bars of 15% and three quarters. r²SCAN's was 5%, and LAK's 6%. But the only Ga and In among them, in GaO and InO, were 46 and 68% too small in HSE06, 30 and 44% in r²SCAN, and 10 and 12% in LAK. We found no measured coupling of a vacancy, or in a film. Sites with no such form, which can be most of them, give no value. Two sites that lead to one form count once, and a quantity is over those that have it in all its methods. The methods share their atoms, so they can agree on a difference that is only the sample's scatter."], "members": [{"member": "In:Ga:Zn = 5:1:3, cooled at 10 K/ps", "note": "Over 4 values, with a standard error of about 38. In 4, the form is shallow in r²SCAN, and may ionise in a larger cell. In 1, the form lies over another that a wider search found at its site.", "r²SCAN": 310.0, "LAK": 324.0, "HSE06": 315.0}, {"member": "In:Ga:Zn = 1:1:1, cooled at 10 K/ps", "note": "Over 4 values, with a standard error of about 99. In 2, the form is shallow in r²SCAN, and may ionise in a larger cell.", "r²SCAN": 431.0, "LAK": 435.0, "HSE06": 444.0}], "agreement": {"margin": 140.0, "all methods": {"on_each_member's_sign": {"agree": 2, "disagree": 0}, "on_each_pair's_order": {"agree": 0, "disagree": 0, "too_close_to_tell": 1}}, "LAK against r²SCAN": {"on_each_member's_sign": {"agree": 2, "disagree": 0}, "on_each_pair's_order": {"agree": 0, "disagree": 0, "too_close_to_tell": 1}, "mean_difference": 9.0, "mean_absolute_difference_as_percent_of_the_mean_size": 2.4, "mean_absolute_difference_in_changes_between_members_as_percent_of_their_mean_size": null}, "HSE06 against r²SCAN": {"on_each_member's_sign": {"agree": 2, "disagree": 0}, "on_each_pair's_order": {"agree": 0, "disagree": 0, "too_close_to_tell": 1}, "mean_difference": 9.0, "mean_absolute_difference_as_percent_of_the_mean_size": 2.4, "mean_absolute_difference_in_changes_between_members_as_percent_of_their_mean_size": null}}}, {"quantity": "the mean over a film of ⁶⁹Ga's isotropic coupling at the metal with the most spin at charge +1, in MHz", "methods_and_checks": ["Plane-wave PAW DFT in VASP 6.6.1, with the potentials In_d, Ga_d_GW, Zn, O and H, at 450 eV, in a periodic amorphous cell of about 72 metal atoms, made self-consistent at the one k-point (¼, ¼, ¼). Each run begins with a rough one in PBEsol, which in a charged cell gives a BRMIX warning, as it starts from neutral atoms. Every run is a single point at a structure that r²SCAN relaxed in our DFT code, in a cell that a learned potential had quenched. A defect's structure is a minimum from a search about one site. It needn't be the lowest there, nor its charge the stable one. The cell has one defect for about 100 O, and a uniform background cancels any charge. Its O are matched to the perfect film's by the least movement, which also names any vacant site, and a distance from the defect is from the nearest of that site and its H. r²SCAN and LAK are meta-GGAs, and HSE06 is a screened hybrid. A hyperfine coupling, as ESR or ENDOR sees it, is between the cell's one unpaired electron and a nucleus, with the atoms at rest, scalar relativity and no spin–orbit coupling. It has an isotropic (Fermi contact) part and a dipolar one, and its principal values include both. The core's polarisation is included for O, and left out for the metals. The nuclear g-factors are 5.586 for ¹H, −0.758 for ¹⁷O, 1.231 for ¹¹⁵In, 1.344 for ⁶⁹Ga and 0.350 for ⁶⁷Zn, from PySCF's table. An atom's spin is that within its own sphere, so the atoms' spins add up to less than one, and H's small sphere holds only about 37% of a neutral H atom's. The spread is the share of the atoms over which the spin lies, by the participation ratio of their spins' sizes. The pattern's standard deviation is that in field of all the ESR lines together, resolved splittings included, from the couplings of all the cell's In, Ga and H, taken as those isotopes, over all directions, at a g of 2 and in a much greater field. It isn't one line's width, and where one nucleus gives most of it, ESR may see separate lines. In, Ga and Zn count as bonded to O within 2.65, 2.35 and 2.5 Å, and to H within 2.45, 2.2 and 2.25, and H to O within 1.3. Such a form is almost never the stable one, and many sites have none. Of about 2,100, 99% lay over the mean of the two neighbouring charges in HSE06, and a neutral H atom by 1.7 to 3.2 eV. In eight small radicals in r²SCAN, each element's largest principal values were on average within 3% of those of PySCF with all electrons. In another, whose spin lies in a p orbital of O, r²SCAN's isotropic part there was 50% too large, and HSE06's 4%. At a Zn with spin in its d shell, the core's term that is left out can exceed the isotropic coupling. In six defects' cells in r²SCAN, four k-points moved the largest isotropic coupling by at most 3%, though in three the gap closed, so a larger cell, which wasn't tried, might not hold the electron so. LAK's and HSE06's values are at r²SCAN's structure, and would differ at their own. No second code has repeated a film. Against the largest principal values at ten nuclei, of interstitial Zn in ZnSe, H in CaF₂, muonium in MgO and the radicals ZnH, GaO and InO, HSE06's median miss was 5%, with eight within 30%, which passes our bars of 15% and three quarters. r²SCAN's was 5%, and LAK's 6%. But the only Ga and In among them, in GaO and InO, were 46 and 68% too small in HSE06, 30 and 44% in r²SCAN, and 10 and 12% in LAK. We found no measured coupling of a vacancy, or in a film. Sites with no such form, which can be most of them, give no value. Two sites that lead to one form count once, and a quantity is over those that have it in all its methods. The methods share their atoms, so they can agree on a difference that is only the sample's scatter."], "members": [{"member": "In:Ga:Zn = 5:1:3, cooled at 10 K/ps", "note": "Over 4 values, with a standard error of about 170. In 2, the form is shallow in r²SCAN, and may ionise in a larger cell. In 1, the form relaxes to another structure in HSE06.", "r²SCAN": 983.0, "LAK": 1016.0, "HSE06": 1023.0}, {"member": "In:Ga:Zn = 3:1:2, cooled at 10 K/ps", "note": "Over 6 values, with a standard error of about 301. In 1, the form lies over another that a wider search found at its site. In 2, the form is shallow in r²SCAN, and may ionise in a larger cell. In 1, the form is a separate and much higher structure. In 1, the form relaxes to another structure in HSE06.", "r²SCAN": 1367.0, "LAK": 1435.0, "HSE06": 1413.0}, {"member": "In:Ga:Zn = 4:2:3, cooled at 10 K/ps", "note": "Over 8 values, with a standard error of about 274. In 3, the form is shallow in r²SCAN, and may ionise in a larger cell. In 1, the form lies over another that a wider search found at its site.", "r²SCAN": 1729.0, "LAK": 1807.0, "HSE06": 1781.0}, {"member": "In:Ga:Zn = 1:1:1, cooled at 10 K/ps", "note": "Over 25 values, with a standard error of about 154. In 11, the form is shallow in r²SCAN, and may ionise in a larger cell. In 3, the form lies over another that a wider search found at its site. In 1, the form relaxes to another structure in HSE06, and ionises.", "r²SCAN": 1702.0, "LAK": 1783.0, "HSE06": 1767.0}, {"member": "In:Ga:Zn = 1:3:2, cooled at 10 K/ps", "note": "Over 26 values, with a standard error of about 142. In 1, the form is shallow in r²SCAN, and may ionise in a larger cell. In 6, the form lies over another that a wider search found at its site.", "r²SCAN": 1646.0, "LAK": 1693.0, "HSE06": 1685.0}, {"member": "In:Ga:Zn = 0:2:1, cooled at 10 K/ps", "note": "Over 31 values, with a standard error of about 134. In 2, the form lies over another that a wider search found at its site. In 2, the form is shallow in r²SCAN, and may ionise in a larger cell.", "r²SCAN": 2042.0, "LAK": 2093.0, "HSE06": 2102.0}], "agreement": {"margin": 426.0, "all methods": {"on_each_member's_sign": {"agree": 6, "disagree": 0}, "on_each_pair's_order": {"agree": 5, "disagree": 0, "too_close_to_tell": 10}}, "LAK against r²SCAN": {"on_each_member's_sign": {"agree": 6, "disagree": 0}, "on_each_pair's_order": {"agree": 5, "disagree": 0, "too_close_to_tell": 10}, "mean_difference": 59.7, "mean_absolute_difference_as_percent_of_the_mean_size": 3.8, "mean_absolute_difference_in_changes_between_members_as_percent_of_their_mean_size": 5.4}, "HSE06 against r²SCAN": {"on_each_member's_sign": {"agree": 6, "disagree": 0}, "on_each_pair's_order": {"agree": 5, "disagree": 0, "too_close_to_tell": 10}, "mean_difference": 50.3, "mean_absolute_difference_as_percent_of_the_mean_size": 3.2, "mean_absolute_difference_in_changes_between_members_as_percent_of_their_mean_size": 3.0}}}]}